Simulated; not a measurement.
{"formula": "Rb2KEuF6", "space_group": "P2_1/c", "property": "effective masses", "method": {"name": "r²SCAN without spin–orbit coupling or phonons, as the bare bands' conductivity masses, averaged over each edge's carriers at 300 K", "program": "The DFT code and BoltzTraP2 26.3.1"}, "notes": ["A carrier's mass is the harmonic mean over directions.", "The distance to the next band is the least at one k-point, among the states within 0.1 eV of the edge.", "A density-of-states mass is that of one band with both spins which would hold as many carriers.", "Spin–orbit coupling on its heavy atoms can change the masses markedly.", "The moments are held in their order, which a real crystal may have lost at 300 K. Another order, even of nearly the same energy, can halve or double a heavy mass.", "Values are capped at 50 mₑ. A heavier mass is only rough, and the interpolation's noise can make it far too light.", "Coordinates of k are in the reciprocal axes of the conventional cell.", "The remaining notes are on the crystal's structure and ground state.", "r²SCAN puts Eu's filled 4f levels too high, which narrows the gap of a compound of divalent Eu or closes it, and its volume can be 5% too small. It also binds trivalent Eu too weakly, by about 0.6 eV for each Eu atom beyond its usual error, in our test against measurement.", "Beside the open 4f shell of trivalent Ce, Eu or Yb, the gap in r²SCAN usually opens at the 4f levels, and was 4 to 8 times too narrow in our tests on five oxides.", "r²SCAN can choose the wrong magnetic order, or give one to a crystal that really has none."], "caution": "Some of these results are doubtful; see the notes after them.", "values": {"electron_mass_mₑ": "over 50", "electron_masses_by_direction_mₑ": {"along b": "over 50", "at 9° from a": "over 50", "at 9° from the normal to the ab plane": "over 50"}, "electron_density_of_states_mass_mₑ": 27, "effective_density_of_conduction_states_at_300_K_per_cm3": 3.6e+21, "conduction_bottom_at": "zone-boundary point k = (0, 0.5, 0.5)", "distance_to_the_next_conduction_band_of_its_spin_eV": 0.0, "distance_to_the_conduction_bottom_of_the_other_spin_eV": 3.73, "hole_mass_mₑ": "over 50", "hole_masses_by_direction_mₑ": {"at 3° from the normal to the ab plane": "over 50", "along b": "over 50", "at 3° from a": "over 50"}, "hole_density_of_states_mass_mₑ": 33, "effective_density_of_valence_states_at_300_K_per_cm3": 4.7e+21, "valence_top_at": "Γ", "distance_to_the_next_valence_band_of_its_spin_eV": 0.0, "distance_to_the_valence_top_of_the_other_spin_eV": 2.01}, "structure": {"cell": {"a": 6.553, "b": 6.703, "c": 11.236, "beta": 124.84}, "sites": [["Rb", "4e", 0.2314, 0.0459, 0.7476], ["K", "2a", 0, 0, 0], ["Eu", "2d", 0.5, 0, 0.5], ["F", "4e", 0.1817, 0.1905, 0.451], ["F", "4e", 0.2519, 0.7353, 0.441], ["F", "4e", 0.3716, 0.0471, 0.2708]], "relaxed_in": "r²SCAN", "starting_structure": "a guess, made by putting other elements into another crystal's structure, and relaxing or resizing it with learned potentials"}, "ground_state": {"method": "r²SCAN", "program": "dft", "energy_above_hull_meV_per_atom": 21, "magnetic_order": "ferromagnetic", "kind_of_order_is_decided_in_this_method": false}, "notes_on_the_results": {"notes": ["Electrons, whose edge lies at the zone-boundary point k = (0, 0.5, 0.5): 640 mₑ along b, 810 at 9° from a and 880 at 9° from the normal to the ab plane, with a harmonic mean of 760. Their density-of-states mass, that of one band with both spins which would hold as many carriers as all their valleys do, is 27.3 mₑ. Two bands of one spin meet at the edge, to within 5 meV. The other spin's edge lies about 3.73 eV higher.", "Holes, whose edge lies at Γ: 360 mₑ at 3° from the normal to the ab plane, 530 along b and 720 at 3° from a, with a harmonic mean of 500. Their density-of-states mass, that of one band with both spins which would hold as many carriers as all their valleys do, is 32.7 mₑ. At the edge's own wavevector, the next band of its spin lies 0.01 eV lower. Among the states within 0.1 eV of the edge, that vertical distance falls to zero. The other spin's edge lies about 2.01 eV lower.", "The gap of these bands, 0.99 eV, is well under HSE06's, 5.31, so their edges may be other states than the real ones, or have other shapes.", "The remaining notes are on the crystal's structure and ground state.", "Its Eu has a moment of about 6 μB, which marks it as trivalent, or nearly so. The real trivalent ion has no moment in its ground state, since its orbital moment, which is left out here, cancels its spin. r²SCAN also puts its one empty majority-spin 4f level at or just above the Fermi level, which closes any real gap or makes it far too narrow.", "The magnetic order is undecided, since the lowest states are too close to rank with confidence."], "on_the_method": {"known_error": "We have no test on magnets or on bands as narrow as its electrons' and holes', whose masses depend strongly on the functional, and whose real carriers often hop as small polarons."}}, "run_times": {"this_property": ["r²SCAN single point with band energies, 4 runs (20 atoms, 100 k-points, spin-polarised): from 24 s (bands at 45 k-points) to 1.8 min (bands at 320 k-points) on 16 vCPUs, summing to 4.0 min.", "BoltzTraP2, band interpolation and Boltzmann transport (20 atoms, 8 bands, 45 irreducible k-points): 4 s on 4 vCPUs (AMD EPYC).", "Together these used 65 vCPU-minutes."]}}